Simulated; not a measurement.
{"formula": "MgAs2Se4", "space_group": "C2/m", "property": "orbital make-up of the electronic states", "method": {"name": "r²SCAN, with Löwdin's projections of the states", "program": "our DFT code", "known_error": "In our tests on 61 crystals, our DFT code and VASP agreed within 0.05 eV on a centre and 1 point on a share nine times in ten, but another choice of orbitals often changes a share by 10 to 60% of itself, and typically moves a centre by 0.1 eV, or by 0.3 for an early metal's d and 0.7 for a metal's p."}, "notes": ["Our DFT code projects the states on free atoms' orbitals, made orthogonal by Löwdin's method, and our own script averages over energy, so counts and shares are approximate.", "A shell's centre is the mean energy of the middle 80% of its filled states, over all its element's atoms, and its marks are the means around their 10% and 90% points. Its count includes its share of the bonds, so a formally empty shell has one too.", "Energies are from the valence-band top, and states are counted down to −17 eV. A shell may have gaps between its marks, so its centre is a mean and needn't be a level. Weight in a distant band can pull a mark far out, and the centre too.", "The shares of the highest filled and the lowest empty state are means over any states that are degenerate with them. Those within 0.3 eV can differ, since a flatter band nearby can outweigh that state.", "The rest of the states lies in shells that aren't named, such as most elements' outer s, or in no orbital, as between the atoms. Most metals' empty p shells aren't projected on, so their neighbours' counts and shares take in part of that weight.", "These states are calculated without spin–orbit coupling, which would split Se 4p."], "values": {"filled_shells": {"As 4s": {"electrons_per_atom": 2.0, "centre_eV": -10.06, "lower_mark_eV": -14.4, "upper_mark_eV": -1.3}, "As 4p": {"electrons_per_atom": 2.7, "centre_eV": null, "lower_mark_eV": null, "upper_mark_eV": -2.3}, "Se 4p": {"electrons_per_atom": 4.6, "centre_eV": -2.6, "lower_mark_eV": -5.8, "upper_mark_eV": -0.7}}, "shares_within_0.3_eV_of_the_valence_band_top_percent": {"Se 4p": 81, "As 4s": 15, "As 4p": 2, "the rest": 3}, "shares_within_0.3_eV_of_the_conduction_band_bottom_percent": {"As 4p": 58, "Se 4p": 18, "the rest": 24}, "shares_of_the_highest_filled_state_percent": {"Se 4p": 81, "As 4s": 15, "As 4p": 2, "the rest": 3}, "shares_of_the_lowest_empty_state_percent": {"As 4p": 63, "Se 4p": 9, "the rest": 28}}, "structure": {"cell": {"a": 14.429, "b": 3.818, "c": 6.686, "beta": 116.04}, "sites": [["Mg", "2a", 0, 0, 0], ["As", "4i", 0.2552, 0, 0.2731], ["Se", "4i", 0.1313, 0, 0.4638], ["Se", "4i", 0.3745, 0, 0.0307]], "relaxed_in": "r²SCAN", "starting_structure": "a calculated one from the Alexandria database"}, "ground_state": {"method": "r²SCAN", "program": "our DFT code", "energy_above_hull_meV_per_atom": 109, "magnetic_order": "none"}, "notes_on_the_results": {"notes": ["Part of As 4p lies far down, among the s bands, which pull its lower mark down to −11.1 eV, and can pull its centre too, which comes out at −4.54 eV, so neither is given as a value.", "The remaining notes are on the crystal's structure and ground state.", "At its size, the gap in r²SCAN is typically 20 to 40% too narrow, by our tests, and can be under half the real one."]}, "run_times": {"this_property": ["Our DFT code, r²SCAN single point with density of states (7 atoms, 196 k-points, 2,025-point k-mesh for the density of states): 23 s on 16 vCPUs (AMD EPYC)."]}}